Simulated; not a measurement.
{"formula": "Y8SnGe5", "space_group": "I-4", "property": "Mössbauer parameters", "of": {"nucleus": "119Sn"}, "method": {"name": "r²SCAN", "program": "dft", "known_error": "In our tests its isomer shifts missed 27 measured ones by 0.12 mm/s on average, and its splittings were typically a quarter off, and too large for tin(II)."}, "notes": ["The parameters are for atoms at rest. Velocities are for the γ ray of 23.87 keV. The splitting has the sign of eQVzz, for the excited level's tabulated quadrupole moment Q of −132 mb (Stone, IAEA, INDC(NDS)-0833, 2021).", "The isomer shift is against CaSnO₃ or SnO₂, from the density at the nucleus by a straight line that is fitted to the measured shifts of 27 sites. How well it ranks similar crystals hasn't been tested.", "Spin–orbit coupling is left out, which can move the gradients at and beside Sn. In our tests it moved some heavy elements' by next to nothing, and Bi's in Bi₂Se₃ by over half."], "values": {"sites": {"Sn": {"isomer_shift_mm_per_s": 1.85, "quadrupole_splitting_mm_per_s": -0.63, "Vzz_1e21_V_per_m2": 7.57, "asymmetry": 0, "Vzz_axis": "along c"}}}, "structure": {"cell": {"a": 8.949, "c": 8.886}, "sites": [["Y", "8g", 0.0632, 0.1875, 0.3127], ["Y", "8g", 0.0682, 0.3235, 0.9379], ["Sn", "2a", 0, 0, 0], ["Ge", "2c", 0, 0.5, 0.25], ["Ge", "8g", 0.1263, 0.2508, 0.6254]], "relaxed_in": "r²SCAN", "starting_structure": "a calculated one from the Alexandria database"}, "ground_state": {"method": "r²SCAN", "program": "dft", "energy_above_hull_meV_per_atom": 12, "magnetic_order": "none"}, "notes_on_the_results": {"notes": ["By Löwdin's projections, Sn's valence shell holds 1.34 s and 3.35 p electrons, of which the p orbital along the axis of Vzz holds 1.09 electrons, and the two across it 1.13 each on average. These counts move charge from anions to cations, so they compare only between sites with like neighbours, and to about 0.03 electron. In our tests an imbalance of under 0.2 electron followed the gradient poorly. In a few test crystals an s electron was worth about +3.6 mm/s of shift, and a p electron −0.4."]}, "run_times": {"this_property": ["r²SCAN single point with electric field gradients, 2 runs (14 atoms): 13 s (256 k-points) and 24 s (500 k-points) on 16 vCPUs (AMD EPYC).", "r²SCAN single point (14 atoms, 256 k-points): 21 s on 16 vCPUs (AMD EPYC).", "Together these used 15 vCPU-minutes."]}}